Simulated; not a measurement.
{"formula": "Fe4O3F5", "space_group": "Imm2", "property": "magnetic ground state among collinear orders", "method": {"name": "r²SCAN+U (U = 2.5 eV on Fe)", "program": "dft", "known_error": "On oxides and halides with a U in our tests, it told rightly whether a magnet has a net moment or is an antiferromagnet in 158 of 184, missed measured ordered moments by 0.3 μB on average, and gave an order to 10 of 11 that really have none. Its competing phases and elements may have used any of our builds. Put on one zero, their energies agreed within 0.13 meV per atom in nine of ten, but about one magnetic run in fifty ended in another state."}, "notes": ["The moments are spins alone, and a site's is that within a sphere whose radius is about 0.4 of its atom's shortest bond.", "A label such as Fe1 counts that element's sites, in the structure's order.", "In our tests on five chlorides and bromides, the gap in r²SCAN with a U was up to 1.5 eV too narrow. We have tested no fluoride, whose gap may be several eV too narrow."], "caution": "Some of these results are doubtful; see the notes after them.", "structure": {"cell": {"a": 6.091, "b": 6.915, "c": 6.406}, "sites": [["Fe", "2a", 0, 0, 0], ["Fe", "2b", 0, 0.5, 0.461], ["Fe", "4c", 0.2386, 0, 0.5015], ["O", "2a", 0, 0, 0.2949], ["O", "2a", 0, 0, 0.7004], ["O", "2b", 0, 0.5, 0.1673], ["F", "2b", 0, 0.5, 0.7745], ["F", "8e", 0.2393, 0.2037, 0.9893]], "relaxed_in": "r²SCAN+U (U = 2.5 eV on Fe)", "starting_structure": "a calculated one from the Materials Project"}, "values": {"magnetic_order": "ferrimagnetic", "kind_of_order_is_decided_in_this_method": true, "net_moment_μB_per_formula_unit": 1.0, "magnetisation_T": 0.086, "site_moments_μB": {"Fe1": -3.91, "Fe2": -3.31, "Fe3": 3.93, "O1": 0.08, "O2": 0.18, "O3": 0.2, "F1": 0.04, "F2": -0.03}, "list_of_orders": [{"order": "the ground state's order (spins opposed in none of the Fe3–Fe3 pairs at 2.93 Å, none of the Fe1–Fe2 pairs at 3.07 Å, all of the Fe2–Fe3 pairs at 3.39 Å, all of the Fe1–Fe3 pairs at 3.55 Å, all of the Fe2–Fe3 pairs at 3.77 Å, all of the Fe1–Fe3 pairs at 3.81 Å and all of the Fe2–Fe3 pairs at 3.82 Å)", "energy_meV_per_magnetic_atom": -149}, {"order": "spins opposed in none of the Fe3–Fe3 pairs at 2.93 Å, none of the Fe1–Fe2 pairs at 3.07 Å, all of the Fe2–Fe3 pairs at 3.39 Å, all of the Fe1–Fe3 pairs at 3.55 Å, none of the Fe2–Fe3 pairs at 3.77 Å, none of the Fe1–Fe3 pairs at 3.81 Å and all of the Fe2–Fe3 pairs at 3.82 Å", "energy_meV_per_magnetic_atom": -122}, {"order": "spins opposed in none of the Fe3–Fe3 pairs at 2.93 Å, none of the Fe1–Fe2 pairs at 3.07 Å, all of the Fe2–Fe3 pairs at 3.39 Å, half of the Fe1–Fe3 pairs at 3.55 Å, half of the Fe2–Fe3 pairs at 3.77 Å, half of the Fe1–Fe3 pairs at 3.81 Å and none of the Fe2–Fe3 pairs at 3.82 Å", "energy_meV_per_magnetic_atom": -94}, {"order": "spins opposed in all of the Fe3–Fe3 pairs at 2.93 Å, none of the Fe1–Fe2 pairs at 3.07 Å, half of the Fe2–Fe3 pairs at 3.39 Å, half of the Fe1–Fe3 pairs at 3.55 Å, half of the Fe2–Fe3 pairs at 3.77 Å, half of the Fe1–Fe3 pairs at 3.81 Å and half of the Fe2–Fe3 pairs at 3.82 Å", "energy_meV_per_magnetic_atom": -93}, {"order": "parallel spins", "energy_meV_per_magnetic_atom": 0}]}, "ground_state": {"method": "r²SCAN+U", "program": "dft", "energy_above_hull_meV_per_atom": 37}, "notes_on_the_results": {"notes": ["By their coarse meshes of k-points, the list's energies can be several meV off.", "Spins are parallel out to 3.18 Å, and opposed in all of the Fe2–Fe3 pairs at 3.35 Å and in all of the Fe1–Fe3 pairs at 3.51 Å.", "This is the lowest state found from 15 collinear starts. The list's distances and energies, per Fe, are from rougher runs with fewer k-points, on the structure relaxed from parallel spins. With the two compared states relaxed and with the full k-points, this state lies 156 meV per Fe below parallel spins. The list leaves out further states, from −94 up.", "The electrons with a U may settle in several states, and this is the lowest that a search found in this cell."]}}